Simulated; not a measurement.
{"formula": "Mo3P2", "space_group": "Pnma", "property": "optical response and colour of a metal", "method": {"name": "r²SCAN", "program": "dft", "known_error": "In our tests on 21 metals, its reflectance near 633 nm missed the measured one by 4 percentage points in the median, but by 19 to 28 in copper, TiN and AuAl₂, and in an earlier test by 38 in VN."}, "notes": ["The spectrum is that of independent particles, without local fields or spin–orbit coupling. The free electrons' damping isn't calculated, but taken as 0.1 eV. The transitions between bands are smeared by 0.1 eV, and their lifetimes, which would smooth peaks and dips, are left out.", "A reflectance is a flat surface's at normal incidence, and the colour is that of its mirror reflection in daylight. They and ε are means over polarisations. The film is free-standing and has that mean ε, and the sunlight is AM1.5G. The sphere is far smaller than the wavelength, and a value for a range is a mean over photon energy.", "The lowest plasmon is taken as the first energy at which ε₁ rises through zero with an ε₂ under 2, or under 5 if that zero is sharp. The strongest peak of energy loss can lie far higher. Over 8 eV ε₁ often grazes zero, so the plasmon can be many eV wide, and another zero could have counted. Its energy hasn't been tested against measurement."], "values": {"unscreened_plasma_energy_of_free_electrons_eV": 2.9, "least_unscreened_plasma_energy_over_polarisations_eV": 2.17, "polarisation_of_plasmon_and_onset": "along b", "lowest_plasmon_eV": 23.17, "interband_onset_eV": null, "reflectance_percent": {"450 nm": 54, "550 nm": 52, "633 nm": 53, "650 nm": 53}, "permittivity_at_633_nm": {"ε1": 7.4, "ε2": 24}, "interband_ε2": {"0.5 eV": 76, "0.75 eV": 55, "1 eV": 42, "1.25 eV": 32, "1.5 eV": 27, "2 eV": 23, "3 eV": 22, "5 eV": 12}, "colour_CIELAB": {"L*": 77, "a*": 1, "b*": -2, "C*": 2}, "sunlight_absorbed_by_an_opaque_piece_percent": 43, "daylight_through_a_10_nm_film_percent": 18, "width_of_hyperbolic_range_eV": 0.0, "absorption_of_a_small_sphere_in_water_um2_per_um3": {"400 to 700 nm": 9.6, "700 to 1350 nm": 4.2}, "mean_interband_ε2_from_800_to_2500_nm": 44}, "structure": {"cell": {"a": 9.22, "b": 3.109, "c": 9.987}, "sites": [["Mo", "4c", 0.0594, 0.25, 0.1323], ["Mo", "4c", 0.2254, 0.25, 0.7683], ["Mo", "4c", 0.3681, 0.25, 0.0463], ["P", "4c", 0.3169, 0.25, 0.4671], ["P", "4c", 0.4756, 0.25, 0.8246]], "relaxed_in": "r²SCAN", "starting_structure": "a calculated one from the Alexandria database"}, "ground_state": {"method": "r²SCAN", "program": "dft", "energy_above_hull_meV_per_atom": 43, "magnetic_order": "none"}, "notes_on_the_results": {"notes": ["The free electrons' plasma energy is 2.90 eV (2.6 along a, 3.7 along b and 2.2 along c). The plasmon is given for light polarised along b, where the crystal conducts best. That polarisation's ε₁ first rises through zero at 0.53 eV, but with an ε₂ of 84 that is too damped to count as a plasmon. The lowest zero that is sharp, or has little loss, is the plasmon at 23.17 eV.", "For light polarised along b, the ε₂ of the transitions between bands is already over 1 at 0.3 eV, the lowest energy that is looked at, so no onset is given. A clear window, in which it stays under 1 just above the plasmon, is looked for only where the plasmon lies under 5 eV.", "At 633 nm, depending on the polarisation, it reflects 55% along a, 51% along b and 53% along c, a contrast of 4 points.", "The absorption of a small sphere of it in water has no strong, clear peak between 0.5 and 5 eV, but rises to 41 μm² per μm³ by 5 eV. The sphere's plasmon needs ε₁ near −3.5 and a small ε₂.", "From 2.98 eV to 5.40 eV, ε₁ is negative for one polarisation and positive for another, and that is the widest of several such stretches. But to count as hyperbolic it has to be larger in size than ε₂ in both, and no such range is 0.05 eV wide. Within that stretch it comes nearest at 3.76 eV, where ε is −3.0 + 18i along a, −0.77 + 14i along b and 2.9 + 18i along c."]}, "run_times": {"this_property": ["r²SCAN single point with independent-particle optics (20 atoms, 224 k-points, 112-point k-mesh for the optics, 256 bands, k·p interpolation between the k-points): 75 s on 16 vCPUs (AMD EPYC)."]}}